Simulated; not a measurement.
{"formula": "NaCl", "space_group": "Fm-3m", "property": "the gap in a hybrid made for molecules, with unscreened exchange at long range", "method": {"name": "a long-range corrected hybrid, starting from the crystal as relaxed in r²SCAN", "program": "dft", "settings": {"hybrid": "LC-wPBE"}, "run_in": "LC-ωPBE", "as_run": ["The DFT code calculated the crystal as relaxed in r²SCAN, with no atom moved, in LC-ωPBE, which has no exact exchange at short range and 100% at long range, on PBE."], "in_general": "CAM-B3LYP (Yanai et al., 2004) and LC-ωPBE (Vydrov and Scuseria, 2006) lack a crystal's screening. Spin–orbit coupling and zero-point motion are left out. Allowing for those, in our tests CAM-B3LYP's gaps were 1 to 3 eV too wide in semiconductors and main-group oxides, and LC-ωPBE's 4 to 5, reaching 5 and 7 with partly filled d shells. CAM-B3LYP was within about 1 eV in alkali halides and alkaline-earth fluorides. The DFT code gives the levels and the moments. Our own scripts find the band edges, taking levels between the k-mesh's points from a like hybrid of shorter range."}, "notes": ["The DFT code calculated the crystal as relaxed in r²SCAN, with no atom moved, in LC-ωPBE, which has no exact exchange at short range and 100% at long range, on PBE."], "structure": {"cell": {"a": 5.606}, "sites": [["Na", "4a", 0, 0, 0], ["Cl", "4b", 0.5, 0.5, 0.5]], "relaxed_in": "r²SCAN", "starting_structure": "a measured one from the Crystallography Open Database"}, "values": {"band_gap_by_LC-ωPBE_in_eV": 12.0}, "notes_on_the_results": {"notes": ["Band gap (LC-ωPBE): 12.00 eV, direct, at Γ. r²SCAN's own gap is 5.97 eV, and direct."]}, "run_times": {"this_calculation": ["LC-ωPBE single point (2 atoms, 5×5×5 k-mesh): 2 s on 16 vCPUs (Intel Xeon).", "The DFT code, double-range-separated hybrid single point with band energies (2 atoms, 5×5×5 k-mesh, bands at 1 k-point): 5 s on 16 vCPUs (AMD EPYC).", "Together these used 1.9 vCPU-minutes."]}}